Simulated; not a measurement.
{"formula": "LiCoAs", "space_group": "P4/nmm", "property": "optical response and colour of a metal", "method": {"name": "r²SCAN", "program": "dft", "known_error": "In our tests on 21 metals, its reflectance near 633 nm missed the measured one by 4 percentage points in the median, but by 19 to 28 in copper, TiN and AuAl₂, and in an earlier test by 38 in VN."}, "notes": ["The spectrum is that of independent particles, without local fields or spin–orbit coupling. The free electrons' damping isn't calculated, but taken as 0.1 eV. The transitions between bands are smeared by 0.1 eV, and their lifetimes, which would smooth peaks and dips, are left out.", "A reflectance is a flat surface's at normal incidence, and the colour is that of its mirror reflection in daylight. They and ε are means over polarisations. The film is free-standing and has that mean ε, and the sunlight is AM1.5G. The sphere is far smaller than the wavelength, and a value for a range is a mean over photon energy. The dip is the lowest clear local minimum from 390 to 750 nm, and its place is only rough.", "These are the figures of the magnetic order that is given, and can change much with that order. The plasma energy and colour can be far off if the moments are false. Its magnetic order, with its orbitals, has less symmetry than the structure, and so adds to any difference between polarisations. Domains, or warmth, would average that part out.", "The lowest plasmon is taken as the first energy at which ε₁ rises through zero with an ε₂ under 2, or under 5 if that zero is sharp. The strongest peak of energy loss can lie far higher. Over 8 eV ε₁ often grazes zero, so the plasmon can be many eV wide, and another zero could have counted. Its energy hasn't been tested against measurement.", "The remaining notes are on the crystal's structure and ground state.", "r²SCAN can give a metal moments that are too large, or that the real one lacks, and can choose the wrong order."], "caution": "The crystal's structure or ground state is in some doubt; see the notes after the results.", "structure": {"origin_choice": 2, "cell": {"a": 3.782, "c": 6.019}, "sites": [["Li", "2c", 0.25, 0.25, 0.3297], ["Co", "2a", 0.75, 0.25, 0], ["As", "2c", 0.25, 0.25, 0.7755]], "relaxed_in": "r²SCAN", "starting_structure": "a calculated one from the Materials Project"}, "values": {"unscreened_plasma_energy_of_free_electrons_eV": 3.19, "polarisation_of_plasmon_and_onset": "across c", "lowest_plasmon_eV": 17.29, "interband_onset_eV": null, "reflectance_percent": {"450 nm": 38, "550 nm": 44, "633 nm": 44, "650 nm": 44}, "permittivity_at_633_nm": {"ε1": 1.5, "ε2": 13}, "dip_in_reflectance": {"wavelength_nm": 470, "reflectance_percent": 38}, "interband_ε2": {"0.5 eV": 39, "0.75 eV": 17, "1 eV": 12, "1.25 eV": 17, "1.5 eV": 17, "2 eV": 13, "3 eV": 7.2, "5 eV": 7.0}, "colour_CIELAB": {"L*": 72, "a*": 0, "b*": 5, "C*": 5}, "sunlight_absorbed_by_an_opaque_piece_percent": 53, "daylight_through_a_10_nm_film_percent": 35, "width_of_hyperbolic_range_eV": null, "absorption_of_a_small_sphere_in_water_um2_per_um3": {"400 to 700 nm": 18, "700 to 1350 nm": 8.4}, "mean_interband_ε2_from_800_to_2500_nm": 18}, "ground_state": {"method": "r²SCAN", "program": "dft", "energy_above_hull_meV_per_atom": 0, "magnetic_order": "antiferromagnetic"}, "notes_on_the_results": {"notes": ["The DFT code found the electrons' ground state again for the spectrum, with its own PAW datasets, at the structure that an earlier build had relaxed. The spectrum's ε₁ includes, at each photon energy, the part from the empty bands above those that are summed, and from the atoms' cores where their datasets allow that.", "The free electrons' plasma energy is 3.19 eV (3.6 across c and 2.1 along c). The plasmon is given for light polarised across c, where the crystal conducts best. That polarisation's ε₁ first rises through zero at 1.03 eV, but with an ε₂ of 15 that is too damped to count as a plasmon. The lowest zero that is sharp, or has little loss, is the plasmon at 17.29 eV.", "Up to 8 eV, the mean ε₂ of the transitions between bands has local peaks of 18 at 1.4 eV and 8.6 at 4.4 eV. For light polarised across c, the ε₂ of the transitions between bands is already over 1 at 0.3 eV, the lowest energy that is looked at, so no onset is given. A clear window, in which it stays under 1 just above the plasmon, is looked for only where the plasmon lies under 5 eV.", "At 633 nm, by axis, ε is 0.22 + 16i across c and 4.0 + 8.1i along c. Depending on the polarisation, the reflectance runs from 33 to 51%, a contrast of 19 points by the unrounded values.", "Between 0.5 and 5 eV, a small sphere of it in water absorbs with its most prominent peak at 3.36 eV, where its cross-section for each volume is 46 μm² per μm³ and ε is −1.9 + 3.9i for the polarisation that absorbs most. The sphere's plasmon needs ε₁ near −3.5 and a small ε₂.", "From 2.03 eV to 3.87 eV, ε₁ is negative for one polarisation and positive for another, and that is the widest of several such stretches. But to count as hyperbolic it has to be larger in size than ε₂ in both, and no such range is 0.05 eV wide. Within that stretch it comes nearest at 3.20 eV, where ε is −3.9 + 7.1i across c and 6.6 + 2.0i along c.", "The order of its spins splits polarisations that the structure makes alike, so its contrast between polarisations and any hyperbolic range may owe something to that order, and aren't given as values.", "The remaining notes are on the crystal's structure and ground state.", "In its magnetic order, a distortion strains the crystal by up to 1.2%, which is averaged out in the structure that is given."]}, "run_times": {"this_property": ["r²SCAN single point with independent-particle optics (12 atoms, 600 k-points, 76 empty bands, k·p interpolation between the k-points, spin-polarised): 2.2 min on 16 vCPUs (Intel Xeon)."]}}